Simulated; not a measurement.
{"formula": "Mo9NiSi6", "space_group": "I-42m", "property": "orbital make-up of the electronic states", "method": {"name": "r²SCAN, with Löwdin's projections of the states", "program": "our DFT code", "known_error": "In our tests on 61 crystals, our DFT code and VASP agreed within 0.05 eV on a centre and 1 point on a share nine times in ten, but another choice of orbitals often changes a share by 10 to 60% of itself, and typically moves a centre by 0.1 eV, or by 0.3 for an early metal's d and 0.7 for a metal's p."}, "notes": ["Our DFT code projects the states on free atoms' orbitals, made orthogonal by Löwdin's method, and our own script averages over energy, so counts and shares are approximate.", "A shell's centre is the mean energy of the middle 80% of its filled states, over all its element's atoms, and its marks are the means around their 10% and 90% points. Its count includes its share of the bonds, so a formally empty shell has one too.", "Energies are from the Fermi level, and states are counted down to −12 eV, or −17 for Mo 4d and Si 3p. A shell may have gaps between its marks, so its centre is a mean and needn't be a level. Weight in a distant band can pull a mark far out, and the centre too.", "Densities of states are of both spins, and are converged to about 5%, except beside narrow peaks and in dips. Those at the Fermi level are averaged over about 0.1 eV, so beside a steep edge they take in its tail.", "The rest of the states lies in shells that aren't named, such as most elements' outer s, or in no orbital, as between the atoms. Most metals' empty p shells aren't projected on, so their neighbours' counts and shares take in part of that weight."], "structure": {"cell": {"a": 9.54, "c": 4.898}, "sites": [["Mo", "2a", 0, 0, 0], ["Mo", "16j", 0.078, 0.2756, 0.2487], ["Ni", "2b", 0, 0, 0.5], ["Si", "4c", 0, 0.5, 0], ["Si", "8i", 0.1602, 0.1602, 0.7273]], "relaxed_in": "r²SCAN", "starting_structure": "a calculated one from the Materials Project"}, "values": {"filled_shells": {"Mo 4d": {"electrons_per_atom": 5.4, "centre_eV": -3.01, "lower_mark_eV": -6.3, "upper_mark_eV": -0.7}, "Ni 3d": {"electrons_per_atom": 8.8, "centre_eV": -2.53, "lower_mark_eV": -4.2, "upper_mark_eV": -0.7}, "Si 3p": {"electrons_per_atom": 2.7, "centre_eV": -4.47, "lower_mark_eV": -7.1, "upper_mark_eV": -2.0}}, "states_at_the_fermi_level_per_eV_per_atom": 0.52, "mean_states_per_eV_per_atom_in_ranges_from_the_fermi_level": {"−1.5 to 0 eV": 0.61, "−0.3 to 0 eV": 0.56, "0 to 0.3 eV": 0.57, "0 to 1.5 eV": 0.78}, "shares_at_the_fermi_level_percent": {"Mo 4d": 77, "Ni 3d": 8, "Si 3p": 7, "the rest": 7}, "states_at_the_fermi_level_per_eV_per_atom_of_its_element": {"Mo 4d": 0.72, "Ni 3d": 0.65, "Si 3p": 0.1}}, "ground_state": {"method": "r²SCAN", "program": "our DFT code", "energy_above_hull_meV_per_atom": 41, "magnetic_order": "none"}, "notes_on_the_results": {"notes": ["Within 1.5 eV of the Fermi level the density of states, per eV and atom and averaged over about 0.1 eV, is highest (0.92) at +1.10 eV. Within 1.5 eV of the Fermi level it is lowest (0.45) at −0.45 eV."]}, "run_times": {"this_property": ["Our DFT code, r²SCAN single point with density of states (16 atoms, 8×8×8 k-mesh, 15×15×15 k-mesh for the density of states): 2.2 min on 16 vCPUs (Intel Xeon)."]}}